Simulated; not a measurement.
{"material": "P6₃/mcm Sc₅Si₃(10-10) on Fd-3m YNi₂(110)", "family": "joints between two conductors", "design": {"substrate": "YNi2", "film": "Sc5Si3", "fit": 1}, "method": "One abrupt interface between two stoichiometric slabs in vacuum, at 0 K, with the film strained to the substrate. Indices are on the axes of each space group's standard setting. Each crystal was relaxed beforehand in r²SCAN+rVV10 in VASP. The learned potential PET-MAD ranked its faces and endings, and with D3 chose the arrangement, and but for magnetic metals and some other magnets set the film's thinning and inner displacements and each slab's far face, which DFT holds as they are. r²SCAN+rVV10 in our DFT code (PAW, 480 eV, dipole correction) relaxed up to 6 Å on each side of the interface, and the same atoms of each slab alone, for up to three pairs of endings. The values are those of the pair with the highest work of separation less the cost of its two cuts, which is the potential's less what the bare slabs gain in DFT.", "check_against_measurements": {"summary": "The works were compared with published values for 30 pairs. The 6 pairs of solid elements, whose values rest on estimated surface energies, were 0.27 J/m² off (root mean square), but the 24 of a metal on a carbide, nitride or boride, mostly measured as liquid drops and then raised by 28% (the median by which the solid metals' calculated surface energies exceed their liquids' measured surface tensions), were 1.3 J/m² too high on average, and their differences hardly beat predicting none (1.15 against 1.26 J/m²). The work functions of 41 faces, nearly all of elements, were 0.31 eV off, and 0.11 eV too low on average. Works between other compounds, and the distance, are unchecked. About a fifth of the library was added after this comparison: most of its magnets, ordered alloys and semimetals, every crystal of over 24 atoms, and those with Pr, Nd or a noble gas.", "properties": {"work of separation": {"bar": "missed, with an error in a change of 1.18 J/m², against a bar of 0.45 and 1.44 for predicting no change", "least_change_taken_as_resolved": "1.45 J/m²"}, "contact potential": {"bar": "missed, with an error in a change of 0.41 eV, against a bar of 0.30 and 0.82 for predicting no change", "least_change_taken_as_resolved": "0.45 eV"}}}, "warnings": ["Nothing tests how far the two crystals would react in time, or whether this interface could be grown. Other faces, endings or oxygen contents can give very different values."], "substrate": {"formula": "YNi2", "space_group": "Fd-3m", "lattice_lengths_A": [7.101, 7.101, 7.101], "face": "(110)", "cells_in_the_ending": 1, "outer_planes_before_relaxing": "Ni₂, Y₂Ni₂ at 1.3 Å, Ni₂ at 2.5 Å", "on_the_relaxed_bare_face": "each element's outermost atom lies at a depth of 0.0 Å for Ni and 0.7 Å for Y", "bare_work_function_eV": 4.06}, "film": {"formula": "Sc5Si3", "space_group": "P6_3/mcm", "lattice_lengths_A": [7.882, 7.882, 5.826], "face": "(10-10)", "cells_in_the_ending": 1, "outer_planes_before_relaxing": "Si₂, Sc₂ at 0.4 Å, Sc₂ at 1.0 Å, Sc₂Si₂ at 2.7 Å", "on_the_relaxed_bare_face": "each element's outermost atom lies at a depth of 0.0 Å for Si and 0.5 Å for Sc", "note": "The lattice lengths are the unstrained crystal's, and the bare levels the strained film's.", "bare_work_function_eV": 4.6}, "fit": "3 cells of Sc₅Si₃(10-10) on 4 of YNi₂(110), with [1-213] along [1-10], in 142.6 Å² and 216 atoms; the film is strained by +4.0% and −0.5% in the plane and −0.7% along its normal", "values": {"work_of_separation_J_per_m2": 3.27, "shortest_distance_across_A": 2.19, "contact_potential_eV": 0.54}, "standard_errors": {"work_of_separation_J_per_m2": 0.07, "contact_potential_eV": 0.71, "shortest_distance_across_A": 0.03}, "definitions": {"work_of_separation_J_per_m2": "The energy to part the interface into two relaxed slabs, with the film still strained.", "shortest_distance_across_A": "The shortest distance between an atom of the substrate and one of the film.", "contact_potential_eV": "The film's work function less the substrate's, on the bare faces that join.", "standard_errors": "Rough allowances for tied endings, a field in a slab, charge in r²SCAN's bands or a semimetal's gap on the k-mesh. They aren't statistical, and leave out the method's own error."}, "search": ["the learned potential PET-MAD, with D3's dispersion, relaxed 72 placings of 9 pairs of endings, and has a work of separation of 3.54 J/m² for this one", "YNi₂ ends, before relaxing and in one cell of its face, in Ni₂, Y₂Ni₂ at 1.3 Å, Ni₂ at 2.5 Å", "Sc₅Si₃ ends, before relaxing and in one cell of its face, in Si₂, Sc₂ at 0.4 Å, Sc₂ at 1.0 Å, Sc₂Si₂ at 2.7 Å"], "other_endings": ["in the same DFT with Sc₅Si₃ ending in Sc₂Si₂, Sc₂ at 1.6 Å, Sc₂ at 2.3 Å, Si₂ at 2.7 Å, which ranks 0.02 J/m² behind: contact potential −0.78 eV and work of separation 3.22 J/m², with a bare work function of 3.28 eV for Sc₅Si₃ and Si–Ni nearest across (its joined cell's furthest atom, of Sc, moved 0.66 Å)", "in the same DFT with Sc₅Si₃ ending in Sc₂, Sc₂ at 0.6 Å, Si₂ at 1.0 Å, Si₂ at 2.5 Å, which ranks 0.11 J/m² behind: contact potential −0.89 eV and work of separation 3.14 J/m², with a bare work function of 3.17 eV for Sc₅Si₃ and Sc–Ni nearest across (its joined cell's furthest atom, of Si, moved 0.79 Å)", "another pair of endings ties with the first, in this ranking or in the potential's alone, so its values could have come first"], "bonding": "shortest distance across 2.19 Å (Si–Ni, the film's atom first); contacts within 1.17 times their covalent radii and 0.7 Å of both atoms' shortest: Si–Ni 9.8 per nm² at 2.19–2.65 Å, Sc–Ni 11.9 per nm² at 2.30–3.41 Å, Si–Y 4.2 per nm² at 2.82–3.04 Å, Sc–Y 3.5 per nm² at 3.11–3.58 Å", "structure": {"cell_A": [[10.042, 0.0, 0.0], [0.0, 14.202, 0.0], [0.0, 0.0, 38.4]], "symbols": "Y Y Ni Ni Ni Ni Y Y Ni Ni Ni Ni Y Y Ni Ni Ni Ni Y Y Ni Ni Ni Ni Y Y Ni Ni Ni Ni Y Y Ni Ni Ni Ni Y Y Ni Ni Ni Ni Y Y Ni Ni Ni Ni Y Y Ni Ni Ni Ni Y Y Ni Ni Ni Ni Y Y Ni Ni Ni Ni Y Y Ni Ni Ni Ni Y Y Ni Ni Ni Ni Y Y Ni Ni Ni Ni Y Y Ni Ni Ni Ni Y Y Ni Ni Ni Ni Y Y Ni Ni Ni Ni Y Y Ni Ni Ni Ni Y Y Ni Ni Ni Ni Y Y Ni Ni Ni Ni Si Si Sc Sc Sc Sc Sc Sc Si Si Sc Sc Sc Sc Si Si Si Si Sc Sc Sc Sc Sc Sc Si Si Sc Sc Sc Sc Si Si Si Si Sc Sc Sc Sc Sc Sc Si Si Sc Sc Sc Sc Si Si Si Si Sc Sc Sc Sc Sc Sc Si Si Sc Sc Sc Sc Si Si Si Si Sc Sc Sc Sc Sc Sc Si Si Sc Sc Sc Sc Si Si Si Si Sc Sc Sc Sc Sc Sc Si Si Sc Sc Sc Sc Si Si", "substrate_atoms": 120, "positions_from_the_learned_potential_A": [[0.01, 2.0, 6.91], [2.52, 13.98, 6.92], [3.76, 4.43, 7.33], [1.25, 4.44, 7.32], [2.51, 2.56, 8.2], [10.04, 6.32, 8.2], [2.51, 5.34, 9.59], [0.0, 3.53, 9.59], [1.25, 0.89, 9.45], [3.77, 0.89, 9.45], [0.0, 6.24, 10.77], [2.51, 2.63, 10.77], [0.0, 1.78, 12.02], [2.51, 7.1, 12.02], [3.77, 4.44, 12.02], [1.26, 4.44, 12.02], [2.51, 2.67, 13.24], [0.02, 6.22, 13.27], [2.52, 5.35, 14.61], [0.01, 3.59, 14.51], [1.25, 0.91, 14.49], [3.78, 0.9, 14.51], [0.05, 6.26, 15.8], [2.51, 2.68, 15.7], [9.95, 1.85, 17.02], [2.57, 14.13, 17.04], [3.81, 4.33, 17.25], [1.22, 4.35, 17.23], [2.51, 2.33, 18.03], [9.82, 6.17, 18.32], [0.01, 9.1, 6.91], [2.52, 6.88, 6.92], [3.76, 11.53, 7.33], [1.25, 11.54, 7.32], [2.51, 9.66, 8.2], [10.04, 13.42, 8.2], [2.51, 12.45, 9.59], [0.0, 10.63, 9.59], [1.25, 7.99, 9.45], [3.77, 7.99, 9.45], [0.0, 13.34, 10.77], [2.51, 9.74, 10.77], [0.0, 8.88, 12.02], [2.51, 14.2, 12.02], [3.77, 11.54, 12.02], [1.26, 11.54, 12.02], [2.51, 9.76, 13.26], [10.04, 13.32, 13.22], [2.5, 12.42, 14.49], [10.04, 10.63, 14.54], [1.27, 7.99, 14.56], [3.75, 7.99, 14.55], [9.99, 13.33, 15.65], [2.5, 9.76, 15.75], [0.15, 9.01, 17.21], [2.49, 6.76, 17.36], [3.78, 11.58, 16.87], [1.24, 11.62, 16.91], [2.47, 10.23, 18.28], [0.15, 13.39, 18.01], [5.03, 2.0, 6.91], [7.54, 13.98, 6.92], [8.78, 4.43, 7.33], [6.27, 4.44, 7.32], [7.53, 2.56, 8.2], [5.02, 6.32, 8.2], [7.53, 5.34, 9.59], [5.02, 3.53, 9.59], [6.27, 0.89, 9.45], [8.79, 0.89, 9.45], [5.02, 6.24, 10.77], [7.53, 2.63, 10.77], [5.02, 1.78, 12.02], [7.53, 7.1, 12.02], [8.79, 4.44, 12.02], [6.28, 4.44, 12.02], [7.53, 2.67, 13.26], [5.0, 6.21, 13.26], [7.52, 5.31, 14.49], [5.01, 3.52, 14.56], [6.29, 0.88, 14.52], [8.77, 0.9, 14.48], [4.97, 6.22, 15.76], [7.54, 2.61, 15.76], [5.14, 1.78, 17.21], [7.57, 14.0, 17.21], [8.81, 4.46, 16.91], [6.27, 4.4, 16.9], [7.58, 3.05, 18.29], [5.3, 6.13, 18.16], [5.03, 9.1, 6.91], [7.54, 6.88, 6.92], [8.78, 11.53, 7.33], [6.27, 11.54, 7.32], [7.53, 9.66, 8.2], [5.02, 13.42, 8.2], [7.53, 12.45, 9.59], [5.02, 10.63, 9.59], [6.27, 7.99, 9.45], [8.79, 7.99, 9.45], [5.02, 13.34, 10.77], [7.53, 9.74, 10.77], [5.02, 8.88, 12.02], [7.53, 14.2, 12.02], [8.79, 11.54, 12.02], [6.28, 11.54, 12.02], [7.53, 9.75, 13.23], [5.03, 13.32, 13.24], [7.53, 12.42, 14.54], [5.03, 10.64, 14.53], [6.26, 7.98, 14.51], [8.81, 7.98, 14.52], [5.07, 13.33, 15.7], [7.55, 9.75, 15.66], [4.84, 8.95, 17.13], [7.53, 7.0, 17.04], [8.78, 11.51, 17.07], [6.27, 11.43, 17.05], [7.5, 9.5, 17.97], [4.96, 13.2, 18.1], [6.48, 6.21, 31.49], [1.94, 5.86, 31.49], [5.88, 1.3, 31.02], [7.55, 3.67, 31.03], [4.15, 4.29, 30.63], [4.27, 7.77, 30.63], [6.69, 6.05, 28.85], [1.72, 6.02, 28.85], [2.48, 9.03, 28.84], [5.94, 3.04, 28.84], [4.25, 7.78, 27.2], [4.17, 4.29, 27.2], [9.23, 6.04, 26.61], [0.86, 8.4, 26.61], [2.06, 5.77, 26.2], [6.36, 6.29, 26.2], [3.01, 8.66, 24.77], [5.4, 3.41, 24.76], [2.54, 3.65, 24.38], [4.22, 6.03, 24.33], [0.81, 6.65, 23.77], [7.62, 5.39, 23.74], [3.39, 8.48, 22.19], [5.07, 3.64, 22.04], [5.88, 6.7, 22.21], [2.56, 5.3, 22.19], [7.59, 5.44, 20.25], [0.88, 6.73, 20.5], [2.5, 3.8, 19.79], [4.17, 6.13, 20.22], [5.44, 3.87, 19.23], [3.1, 8.58, 19.61], [9.83, 10.95, 31.49], [5.29, 10.6, 31.49], [9.23, 6.04, 31.02], [0.86, 8.4, 31.03], [7.49, 9.03, 30.63], [7.61, 12.5, 30.63], [10.04, 10.79, 28.85], [5.07, 10.75, 28.85], [5.83, 13.76, 28.84], [9.28, 7.78, 28.84], [7.59, 12.51, 27.2], [7.51, 9.02, 27.2], [2.53, 10.77, 26.61], [4.21, 13.13, 26.61], [5.4, 10.51, 26.2], [9.71, 11.03, 26.2], [6.36, 13.4, 24.77], [8.75, 8.14, 24.76], [5.89, 8.42, 24.36], [7.54, 10.77, 24.39], [4.15, 11.39, 23.73], [0.88, 10.13, 23.78], [6.66, 13.11, 22.2], [8.43, 8.39, 22.14], [9.1, 11.34, 22.17], [5.97, 10.15, 22.1], [0.89, 10.14, 20.47], [4.24, 11.32, 20.07], [6.0, 8.31, 19.97], [7.53, 10.9, 19.81], [8.73, 8.09, 19.49], [6.39, 13.48, 19.72], [3.13, 1.48, 31.49], [8.64, 1.13, 31.49], [2.53, 10.77, 31.02], [4.21, 13.14, 31.03], [0.8, 13.76, 30.63], [0.92, 3.03, 30.63], [3.34, 1.32, 28.85], [8.42, 1.28, 28.85], [9.17, 4.29, 28.84], [2.59, 12.51, 28.84], [0.9, 3.05, 27.2], [0.82, 13.75, 27.2], [5.88, 1.3, 26.61], [7.56, 3.67, 26.61], [8.75, 1.04, 26.2], [3.01, 1.56, 26.2], [9.71, 3.93, 24.77], [2.06, 12.88, 24.76], [9.23, 13.14, 24.32], [0.87, 1.3, 24.35], [7.52, 1.94, 23.74], [4.24, 0.7, 23.73], [10.04, 3.69, 22.03], [1.76, 13.05, 22.07], [2.46, 1.99, 22.09], [9.36, 0.72, 22.15], [4.07, 0.62, 20.27], [7.46, 1.9, 20.41], [9.16, 13.14, 20.15], [0.97, 1.19, 19.9], [1.83, 12.53, 19.37], [9.71, 3.92, 19.21]], "relaxed_positions_A": [[0.01, 2.0, 6.91], [2.52, 13.98, 6.92], [3.76, 4.43, 7.33], [1.25, 4.44, 7.32], [2.51, 2.56, 8.2], [10.04, 6.32, 8.2], [2.51, 5.34, 9.59], [0.0, 3.53, 9.59], [1.25, 0.89, 9.45], [3.77, 0.89, 9.45], [0.0, 6.24, 10.77], [2.51, 2.63, 10.77], [0.0, 1.78, 12.02], [2.51, 7.1, 12.02], [3.77, 4.44, 12.02], [1.26, 4.44, 12.02], [2.52, 2.67, 13.25], [0.02, 6.22, 13.28], [2.54, 5.36, 14.63], [0.02, 3.59, 14.52], [1.25, 0.91, 14.49], [3.78, 0.89, 14.52], [0.06, 6.25, 15.81], [2.52, 2.67, 15.7], [9.95, 1.82, 17.01], [2.56, 14.12, 17.04], [3.83, 4.3, 17.27], [1.23, 4.32, 17.25], [2.54, 2.3, 18.04], [9.85, 6.16, 18.34], [0.01, 9.1, 6.91], [2.52, 6.88, 6.92], [3.76, 11.53, 7.33], [1.25, 11.54, 7.32], [2.51, 9.66, 8.2], [10.04, 13.42, 8.2], [2.51, 12.45, 9.59], [0.0, 10.63, 9.59], [1.25, 7.99, 9.45], [3.77, 7.99, 9.45], [0.0, 13.34, 10.77], [2.51, 9.74, 10.77], [0.0, 8.88, 12.02], [2.51, 14.2, 12.02], [3.77, 11.54, 12.02], [1.26, 11.54, 12.02], [2.51, 9.74, 13.27], [10.04, 13.33, 13.23], [2.5, 12.42, 14.47], [10.05, 10.61, 14.54], [1.27, 7.98, 14.58], [3.76, 7.98, 14.57], [10.0, 13.33, 15.65], [2.51, 9.75, 15.76], [0.19, 8.99, 17.24], [2.51, 6.74, 17.4], [3.77, 11.58, 16.84], [1.24, 11.6, 16.89], [2.48, 10.28, 18.3], [0.15, 13.31, 18.03], [5.03, 2.0, 6.91], [7.54, 13.98, 6.92], [8.78, 4.43, 7.33], [6.27, 4.44, 7.32], [7.53, 2.56, 8.2], [5.02, 6.32, 8.2], [7.53, 5.34, 9.59], [5.02, 3.53, 9.59], [6.27, 0.89, 9.45], [8.79, 0.89, 9.45], [5.02, 6.24, 10.77], [7.53, 2.63, 10.77], [5.02, 1.78, 12.02], [7.53, 7.1, 12.02], [8.79, 4.44, 12.02], [6.28, 4.44, 12.02], [7.53, 2.66, 13.28], [5.01, 6.21, 13.27], [7.52, 5.32, 14.49], [5.01, 3.5, 14.6], [6.29, 0.88, 14.54], [8.77, 0.89, 14.5], [4.99, 6.22, 15.77], [7.54, 2.61, 15.78], [5.17, 1.74, 17.27], [7.58, 13.96, 17.22], [8.82, 4.47, 16.9], [6.28, 4.4, 16.93], [7.61, 3.04, 18.3], [5.31, 6.15, 18.19], [5.03, 9.1, 6.91], [7.54, 6.88, 6.92], [8.78, 11.53, 7.33], [6.27, 11.54, 7.32], [7.53, 9.66, 8.2], [5.02, 13.42, 8.2], [7.53, 12.45, 9.59], [5.02, 10.63, 9.59], [6.27, 7.99, 9.45], [8.79, 7.99, 9.45], [5.02, 13.34, 10.77], [7.53, 9.74, 10.77], [5.02, 8.88, 12.02], [7.53, 14.2, 12.02], [8.79, 11.54, 12.02], [6.28, 11.54, 12.02], [7.54, 9.74, 13.23], [5.04, 13.32, 13.25], [7.54, 12.42, 14.53], [5.04, 10.63, 14.53], [6.27, 7.97, 14.52], [8.81, 7.97, 14.53], [5.08, 13.33, 15.71], [7.55, 9.72, 15.66], [4.83, 8.97, 17.14], [7.55, 7.01, 17.05], [8.79, 11.48, 17.02], [6.28, 11.4, 17.0], [7.53, 9.51, 17.98], [4.98, 13.12, 18.11], [6.46, 6.24, 31.54], [1.93, 5.89, 31.54], [5.86, 1.33, 31.07], [7.54, 3.7, 31.08], [4.13, 4.32, 30.69], [4.25, 7.8, 30.68], [6.67, 6.08, 28.9], [1.7, 6.04, 28.9], [2.46, 9.06, 28.9], [5.92, 3.07, 28.9], [4.23, 7.81, 27.25], [4.15, 4.31, 27.25], [9.21, 6.07, 26.67], [0.84, 8.43, 26.66], [2.04, 5.8, 26.25], [6.34, 6.32, 26.25], [3.0, 8.69, 24.82], [5.39, 3.44, 24.81], [2.53, 3.67, 24.43], [4.2, 6.05, 24.36], [0.8, 6.67, 23.81], [7.61, 5.43, 23.78], [3.37, 8.51, 22.23], [5.04, 3.67, 22.08], [5.87, 6.73, 22.22], [2.53, 5.31, 22.21], [7.57, 5.47, 20.27], [0.86, 6.8, 20.54], [2.49, 3.82, 19.77], [4.16, 6.14, 20.26], [5.44, 3.91, 19.21], [3.07, 8.6, 19.63], [9.81, 10.97, 31.54], [5.27, 10.62, 31.54], [9.21, 6.06, 31.07], [0.84, 8.43, 31.08], [7.47, 9.06, 30.69], [7.59, 12.53, 30.68], [10.02, 10.82, 28.9], [5.05, 10.78, 28.9], [5.81, 13.79, 28.9], [9.26, 7.81, 28.9], [7.58, 12.54, 27.25], [7.5, 9.05, 27.25], [2.51, 10.8, 26.67], [4.19, 13.16, 26.66], [5.39, 10.54, 26.25], [9.69, 11.06, 26.25], [6.34, 13.42, 24.82], [8.73, 8.17, 24.81], [5.87, 8.44, 24.4], [7.52, 10.8, 24.44], [4.14, 11.41, 23.76], [0.85, 10.15, 23.81], [6.62, 13.15, 22.23], [8.4, 8.43, 22.16], [9.05, 11.35, 22.17], [5.97, 10.19, 22.12], [0.89, 10.17, 20.51], [4.18, 11.39, 20.22], [5.98, 8.34, 19.99], [7.43, 10.99, 19.76], [8.72, 8.1, 19.51], [6.37, 13.57, 19.74], [3.11, 1.51, 31.54], [8.62, 1.16, 31.54], [2.51, 10.8, 31.07], [4.19, 13.16, 31.08], [0.78, 13.79, 30.69], [0.9, 3.06, 30.68], [3.32, 1.35, 28.9], [8.4, 1.31, 28.9], [9.15, 4.32, 28.9], [2.57, 12.54, 28.9], [0.88, 3.07, 27.25], [0.8, 13.78, 27.25], [5.86, 1.33, 26.67], [7.54, 3.7, 26.66], [8.73, 1.07, 26.25], [2.99, 1.59, 26.25], [9.69, 3.96, 24.82], [2.04, 12.91, 24.81], [9.22, 13.16, 24.34], [0.86, 1.33, 24.41], [7.52, 1.98, 23.81], [4.22, 0.72, 23.76], [10.02, 3.73, 22.08], [1.73, 13.08, 22.12], [2.43, 2.03, 22.11], [9.34, 0.78, 22.18], [3.98, 0.59, 20.25], [7.4, 1.94, 20.44], [9.14, 13.19, 20.2], [0.91, 1.26, 19.9], [1.83, 12.58, 19.43], [9.72, 3.93, 19.18]], "largest_force_eV_per_A": 0.078}, "run_times": ["structure search with the learned potential PET-MAD and D3 (216 atoms): 399 s on 16 vCPUs (Intel Xeon).", "r²SCAN+rVV10 relaxation of a slab in our DFT code, 7 runs (96 to 216 atoms): 86 to 1,207 s each on 16 vCPUs (AMD EPYC, Intel Xeon).", "r²SCAN+rVV10 single point of a slab in our DFT code, 3 runs (216 atoms): 269 to 347 s each on 60 vCPUs (AMD EPYC).", "r²SCAN+rVV10 single point of a slab in our DFT code, 4 runs (96 to 120 atoms): 52 to 149 s each on 16 vCPUs (AMD EPYC)."]}